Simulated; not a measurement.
{"formula": "RbRuAsO6", "space_group": "P312", "property": "electric field gradients and quadrupole couplings", "method": {"name": "r²SCAN", "program": "dft", "known_error": "In our tests on 74 crystals, 83 quadrupole couplings of various elements lay typically 10% from the measured ones, and within 25% four times in five, though small ones can be far off."}, "notes": ["The gradients are for atoms at rest. Vzz is the tensor's principal value of largest size. A coupling is the size of eQVzz/h, for the isotope's tabulated quadrupole moment Q (Stone, IAEA, INDC(NDS)-0833, 2021)."], "caution": "The crystal's structure or ground state is in some doubt; see the notes after the results.", "structure": {"cell": {"a": 5.075, "c": 6.185}, "sites": [["Rb", "1a", 0, 0, 0], ["Ru", "1d", "1/3", "2/3", 0.5], ["As", "1f", "2/3", "1/3", 0.5], ["O", "6l", 0.4263, 0.0072, 0.6778]], "relaxed_in": "r²SCAN", "starting_structure": "a calculated one from the Alexandria database"}, "values": {"sites": {"Rb": {"Vzz_1e21_V_per_m2": -1.65, "asymmetry": 0.0, "isotope": "87Rb", "quadrupole_coupling_size_MHz": 5.32, "highest_NQR_line_MHz": 2.66}, "Ru": {"Vzz_1e21_V_per_m2": -40.6, "asymmetry": 0.0, "isotope": "101Ru", "quadrupole_coupling_size_MHz": 452, "highest_NQR_line_MHz": 136}, "As": {"Vzz_1e21_V_per_m2": 1.29, "asymmetry": 0.0, "Vzz_axis": "along c", "isotope": "75As", "quadrupole_coupling_size_MHz": 9.68, "highest_NQR_line_MHz": 4.84}, "O": {"Vzz_1e21_V_per_m2": 8.16, "asymmetry": 0.68, "isotope": "17O", "quadrupole_coupling_size_MHz": 5.05, "highest_NQR_line_MHz": 1.41}}}, "ground_state": {"method": "r²SCAN", "program": "dft", "energy_above_hull_meV_per_atom": 62, "magnetic_order": "none"}, "notes_on_the_results": {"notes": ["By Löwdin's projections, As's p orbital along the axis of Vzz holds 0.64 electrons, and the two across it 0.67 each on average. These counts move charge from anions to cations, so they compare only between sites with like neighbours, and to about 0.03 electron. In our tests an imbalance of under 0.2 electron followed the gradient poorly.", "The remaining notes are on the crystal's structure and ground state.", "Started from a learned potential's guess instead, DFT relaxes the crystal into another form, with space group C2 and 15.40 Å³ per atom, which is 5 meV per atom lower, and which the energy above the hull doesn't count.", "In r²SCAN, a gap as narrow as this crystal's is often half the real one, or less."]}, "run_times": {"this_property": ["r²SCAN single point with electric field gradients (9 atoms, 294 k-points): 19 s on 4 vCPUs (Intel Xeon).", "r²SCAN single point (9 atoms, 294 k-points): 17 s on 4 vCPUs (Intel Xeon).", "Together these used 2.4 vCPU-minutes."]}}